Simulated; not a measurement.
{"formula": "KCePdSe3", "space_group": "P2_1/m", "property": "optical response and colour of a metal", "method": {"name": "r²SCAN+rVV10", "program": "dft", "known_error": "In our tests on 21 metals, its reflectance near 633 nm missed the measured one by 4 percentage points in the median, but by 19 to 28 in copper, TiN and AuAl₂, and in an earlier test by 38 in VN."}, "notes": ["The spectrum is that of independent particles, without local fields or spin–orbit coupling. The free electrons' damping isn't calculated, but taken as 0.1 eV. The transitions between bands are smeared by 0.1 eV, and their lifetimes, which would smooth peaks and dips, are left out.", "A reflectance is a flat surface's at normal incidence, and the colour is that of its mirror reflection in daylight. They and ε are means over polarisations. The film is free-standing and has that mean ε, and the sunlight is AM1.5G. The sphere is far smaller than the wavelength, and a value for a range is a mean over photon energy.", "The lowest plasmon is taken as the first energy at which ε₁ rises through zero with an ε₂ under 2, or under 5 if that zero is sharp. The strongest peak of energy loss can lie far higher. Over 8 eV ε₁ often grazes zero, so the plasmon can be many eV wide, and another zero could have counted. Its energy hasn't been tested against measurement.", "The remaining notes are on the crystal's structure and ground state.", "r²SCAN leaves the 4f electron of trivalent Ce at the Fermi level, which can make an insulator a metal. A partly filled 4f shell has several states in r²SCAN, and a calculation can end in one that is up to 0.1 eV per atom above the lowest."], "values": {"unscreened_plasma_energy_of_free_electrons_eV": 1.36, "least_unscreened_plasma_energy_over_polarisations_eV": 0.18, "polarisation_of_plasmon_and_onset": "in the direction in which the crystal conducts best", "lowest_plasmon_eV": 12.59, "interband_onset_eV": 0.31, "reflectance_percent": {"450 nm": 24, "550 nm": 26, "633 nm": 27, "650 nm": 27}, "permittivity_at_633_nm": {"ε1": 6.5, "ε2": 5.4}, "interband_ε2": {"0.5 eV": 4.2, "0.75 eV": 5.2, "1 eV": 6.0, "1.25 eV": 5.9, "1.5 eV": 5.5, "2 eV": 5.7, "3 eV": 4.5, "5 eV": 4.4}, "colour_CIELAB": {"L*": 58, "a*": 0, "b*": 3, "C*": 3}, "sunlight_absorbed_by_an_opaque_piece_percent": 73, "daylight_through_a_10_nm_film_percent": 57, "width_of_hyperbolic_range_eV": 0.12, "absorption_of_a_small_sphere_in_water_um2_per_um3": {"400 to 700 nm": 13, "700 to 1350 nm": 5.7}, "mean_interband_ε2_from_800_to_2500_nm": 5.7}, "structure": {"cell": {"a": 8.736, "b": 4.23, "c": 9.443, "beta": 106.29}, "sites": [["K", "2e", 0.2025, 0.25, 0.2417], ["Ce", "2e", 0.6888, 0.25, 0.1584], ["Pd", "2e", 0.0904, 0.25, 0.5773], ["Se", "2e", 0.1068, 0.25, 0.8663], ["Se", "2e", 0.5406, 0.25, 0.84], ["Se", "2e", 0.786, 0.25, 0.4724]], "relaxed_in": "r²SCAN+rVV10", "starting_structure": "a calculated one from the Alexandria database"}, "ground_state": {"method": "r²SCAN+rVV10", "program": "dft", "energy_above_hull_meV_per_atom": 100, "magnetic_order": "none"}, "notes_on_the_results": {"notes": ["The free electrons' plasma energy is 1.36 eV (2.3 along b, 0.3 along c and 0.2 perpendicular to the bc plane). The plasmon is given for light polarised in the direction in which the crystal conducts best. That polarisation's ε₁ first rises through zero at 0.77 eV, but with an ε₂ of 8.0 that is too damped to count as a plasmon. The lowest zero that is sharp, or has little loss, is the plasmon at 12.59 eV.", "Up to 8 eV, the mean ε₂ of the transitions between bands has local peaks of 6.8 at 1.1 eV, 5.8 at 2.1 eV, 5.5 at 4.0 eV and 5.8 at 6.5 eV. For light polarised in the direction in which the crystal conducts best, the ε₂ of the transitions between bands first reaches 1 at 0.31 eV. A clear window, in which it stays under 1 just above the plasmon, is looked for only where the plasmon lies under 5 eV.", "At 633 nm, by axis, ε is 5.8 + 6.1i at 50° from a, 6.5 + 2.2i at 34° from c and 7.2 + 8.0i along b. Depending on the polarisation, the reflectance runs from 21 to 33%, a contrast of 12 points.", "Between 0.5 and 5 eV, a small sphere of it in water absorbs with its most prominent peak at 4.16 eV, where its cross-section for each volume is 33 μm² per μm³ and ε is 1.7 + 4.4i for the polarisation that absorbs most. The sphere's plasmon needs ε₁ near −3.5 and a small ε₂.", "From 0.3 eV, the lowest energy that is looked at, to 0.42 eV the crystal is hyperbolic: ε₁ is negative for one polarisation and positive for another, and in both larger in size than ε₂. The loss matters least at 0.30 eV, where ε is −38 + 19i along b and 7.2 + 0.50i at 34° from a. Its upper end is set by the negative ε₁, and just beyond it ε is −9.7 + 10i along b.", "Correlation, which makes the electrons of a narrow f band heavier, is left out, so the real plasma energies are probably lower. Its free electrons move almost only along one direction. Such a metal often opens a gap by a Peierls distortion, which needs a larger cell or less symmetry than the relaxation allows. r²SCAN+rVV10 misplaces the f levels of Ce, so the transitions from or to them are unreliable."]}, "run_times": {"this_property": ["r²SCAN+rVV10 single point with independent-particle optics (12 atoms, 180 k-points, 90-point k-mesh for the optics, 214 bands, k·p interpolation between the k-points): 72 s on 16 vCPUs (Intel Xeon)."]}}